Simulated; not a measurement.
{"formula": "SrMgRh", "space_group": "P4/nmm", "property": "electric field gradients and quadrupole couplings", "method": {"name": "r²SCAN", "program": "dft", "known_error": "In our tests on 74 crystals, 83 quadrupole couplings of various elements lay typically 10% from the measured ones, and within 25% four times in five, though small ones can be far off."}, "notes": ["The gradients are for atoms at rest. Vzz is the tensor's principal value of largest size. A coupling is the size of eQVzz/h, for the isotope's tabulated quadrupole moment Q (Stone, IAEA, INDC(NDS)-0833, 2021)."], "caution": "Some of these results are doubtful; see the notes after them.", "values": {"sites": {"Sr": {"Vzz_1e21_V_per_m2": 0.77, "asymmetry": 0.0, "isotope": "87Sr", "quadrupole_coupling_size_MHz": 5.64, "highest_NQR_line_MHz": 0.941}, "Mg": {"Vzz_1e21_V_per_m2": -0.11, "asymmetry": 0.0, "Vzz_axis": "along c", "isotope": "25Mg", "quadrupole_coupling_size_MHz": 0.522, "highest_NQR_line_MHz": 0.156}, "Rh": {"Vzz_1e21_V_per_m2": -1.74, "asymmetry": 0.0}}}, "structure": {"origin_choice": 2, "cell": {"a": 4.268, "c": 7.885}, "sites": [["Sr", "2c", 0.25, 0.25, 0.3409], ["Mg", "2a", 0.75, 0.25, 0], ["Rh", "2c", 0.25, 0.25, 0.789]], "relaxed_in": "r²SCAN", "starting_structure": "a calculated one from the Alexandria database"}, "ground_state": {"method": "r²SCAN", "program": "dft", "energy_above_hull_meV_per_atom": 30, "magnetic_order": "none"}, "notes_on_the_results": {"notes": ["At Mg, a coarser mesh of k-points changes the gradient by 8%.", "At Sr and Rh, a coarser mesh of k-points may change the gradient by up to a quarter, or by 0.04 × 10²¹ V/m² where it is small."]}, "run_times": {"this_property": ["r²SCAN single point with electric field gradients (6 atoms, 2,744 k-points): 9 s on 16 vCPUs (AMD EPYC).", "r²SCAN single point with electric field gradients (6 atoms, 1,280 k-points): 18 s on 4 vCPUs (AMD EPYC).", "Together these used 3.6 vCPU-minutes."]}}